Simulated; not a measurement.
{"formula": "Au5Zn4In", "space_group": "P4/mmm", "property": "electric field gradients and quadrupole couplings", "method": {"name": "r²SCAN", "program": "dft", "known_error": "These runs use's own PAW data, which differ from the ground state's."}, "notes": ["The gradients are for atoms at rest. Vzz is the tensor's principal value of largest size. A coupling is the size of eQVzz/h, for the isotope's tabulated quadrupole moment Q (Stone, IAEA, INDC(NDS)-0833, 2021). A site's number counts its element's sites in the structure's order.", "Spin–orbit coupling is left out, which can move the gradients at and beside Au and In. In our tests it moved some heavy elements' by next to nothing, and Bi's in Bi₂Se₃ by over half."], "caution": "Some of these results are doubtful; see the notes after them.", "structure": {"cell": {"a": 3.227, "c": 15.867}, "sites": [["Au", "1a", 0, 0, 0], ["Au", "2g", 0, 0, 0.19], ["Au", "2g", 0, 0, 0.3782], ["Zn", "2h", 0.5, 0.5, 0.0948], ["Zn", "2h", 0.5, 0.5, 0.284], ["In", "1d", 0.5, 0.5, 0.5]], "relaxed_in": "r²SCAN", "starting_structure": "a calculated one from the Alexandria database"}, "values": {"sites": {"Au1": {"Vzz_1e21_V_per_m2": -5.66, "asymmetry": 0.0, "Vzz_axis": "along c (towards a neighbouring Au)", "isotope": "197Au", "quadrupole_coupling_size_MHz": 74.9, "highest_NQR_line_MHz": 37.4}, "Au2": {"Vzz_1e21_V_per_m2": -5.53, "asymmetry": 0.0, "Vzz_axis": "along c (towards a neighbouring Au)", "isotope": "197Au", "quadrupole_coupling_size_MHz": 73.2, "highest_NQR_line_MHz": 36.6}, "Au3": {"Vzz_1e21_V_per_m2": -2.35, "asymmetry": 0.0, "Vzz_axis": "along c (towards a neighbouring Au)", "isotope": "197Au", "quadrupole_coupling_size_MHz": 31.1, "highest_NQR_line_MHz": 15.6}, "Zn1": {"Vzz_1e21_V_per_m2": -0.29, "asymmetry": 0.0, "isotope": "67Zn", "quadrupole_coupling_size_MHz": 0.842, "highest_NQR_line_MHz": 0.253}, "Zn2": {"Vzz_1e21_V_per_m2": 0.91, "asymmetry": 0.0, "isotope": "67Zn", "quadrupole_coupling_size_MHz": 2.7, "highest_NQR_line_MHz": 0.809}, "In": {"Vzz_1e21_V_per_m2": -1.99, "asymmetry": 0.0, "isotope": "115In", "quadrupole_coupling_size_MHz": 37.1, "highest_NQR_line_MHz": 6.19}}}, "ground_state": {"method": "r²SCAN", "program": "dft", "energy_above_hull_meV_per_atom": 45, "magnetic_order": "none"}, "notes_on_the_results": {"notes": ["At Au3, a coarser mesh of k-points changes the gradient by 11%.", "By Löwdin's projections in the DFT code, Au1's d orbitals hold 9.79 electrons, and dxy + dx²−y² − (dxz + dyz)/2 − dz² is 0.00, with z along the axis of Vzz; Au2's d orbitals hold 9.79 electrons, and dxy + dx²−y² − (dxz + dyz)/2 − dz² is +0.01, with z along the axis of Vzz; Au3's d orbitals hold 9.74 electrons, and dxy + dx²−y² − (dxz + dyz)/2 − dz² is +0.01, with z along the axis of Vzz. These counts move charge from anions to cations, so they compare only between sites with like neighbours, and to about 0.03 electron. A positive imbalance makes Vzz more positive, but uneven p orbitals, which aren't counted, often outweigh it.", "The gradient at Au1, Au2 and Au3 is less sure than the known error says. Those of linear gold(I) were 11 to 38% too small, and those of square-planar gold(III) up to 1.9 mm/s off, most of all where the measured one is near zero.", "At Zn1, Zn2 and In, a coarser mesh of k-points may change the gradient by up to a quarter, or by 0.04 × 10²¹ V/m² where it is small."]}, "run_times": {"this_property": ["r²SCAN single point with electric field gradients (10 atoms, 2,400 k-points): 2.0 min on 4 vCPUs (Intel Xeon).", "r²SCAN single point with electric field gradients on a coarser k-mesh as a check (10 atoms, 1,176 k-points): 39 s on 4 vCPUs (Intel Xeon).", "r²SCAN single point (10 atoms, 512 k-points): 29 s on 4 vCPUs (AMD EPYC).", "Together these used 13 vCPU-minutes."]}}